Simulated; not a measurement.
{"formula": "TiTaCr", "space_group": "Imma", "property": "optical response and colour of a metal", "method": {"name": "r²SCAN", "program": "dft", "known_error": "In our tests on 21 metals, its reflectance near 633 nm missed the measured one by 4 percentage points in the median, but by 19 to 28 in copper, TiN and AuAl₂, and in an earlier test by 38 in VN."}, "notes": ["The spectrum is that of independent particles, without local fields or spin–orbit coupling. The free electrons' damping isn't calculated, but taken as 0.1 eV. The transitions between bands are smeared by 0.1 eV, and their lifetimes, which would smooth peaks and dips, are left out.", "A reflectance is a flat surface's at normal incidence, and the colour is that of its mirror reflection in daylight. They and ε are means over polarisations. The film is free-standing and has that mean ε, and the sunlight is AM1.5G. The sphere is far smaller than the wavelength, and a value for a range is a mean over photon energy.", "These are the figures of the magnetic order that is given, and can change much with that order. The plasma energy and colour can be far off if the moments are false.", "The lowest plasmon is taken as the first energy at which ε₁ rises through zero with an ε₂ under 2, or under 5 if that zero is sharp. The strongest peak of energy loss can lie far higher. Over 8 eV ε₁ often grazes zero, so the plasmon can be many eV wide, and another zero could have counted. Its energy hasn't been tested against measurement.", "The remaining notes are on the crystal's structure and ground state.", "r²SCAN puts the magnetic metals Cr, Fe and Co too low in energy beside many of their compounds, so one that has been made can seem unstable, most of all where that element is among its competing phases.", "r²SCAN can give a metal moments that are too large, or that the real one lacks, and can choose the wrong order."], "values": {"unscreened_plasma_energy_of_free_electrons_eV": 3.46, "least_unscreened_plasma_energy_over_polarisations_eV": 2.82, "polarisation_of_plasmon_and_onset": "along c", "lowest_plasmon_eV": 10.32, "interband_onset_eV": null, "reflectance_percent": {"450 nm": 55, "550 nm": 60, "633 nm": 63, "650 nm": 64}, "permittivity_at_633_nm": {"ε1": -3.8, "ε2": 31}, "interband_ε2": {"0.5 eV": 80, "0.75 eV": 43, "1 eV": 37, "1.25 eV": 37, "1.5 eV": 41, "2 eV": 29, "3 eV": 20, "5 eV": 12}, "plasmonic_quality_−ε1/ε2_at_633_nm": 0.12, "colour_CIELAB": {"L*": 82, "a*": 0, "b*": 4, "C*": 4}, "sunlight_absorbed_by_an_opaque_piece_percent": 39, "daylight_through_a_10_nm_film_percent": 16, "width_of_hyperbolic_range_eV": 0.0, "absorption_of_a_small_sphere_in_water_um2_per_um3": {"400 to 700 nm": 11, "700 to 1350 nm": 3.3}, "mean_interband_ε2_from_800_to_2500_nm": 43}, "structure": {"cell": {"a": 4.992, "b": 5.529, "c": 7.092}, "sites": [["Ti", "4e", 0, 0.25, 0.6241], ["Ta", "4a", 0, 0, 0], ["Cr", "4c", 0.25, 0.25, 0.25]], "relaxed_in": "r²SCAN", "starting_structure": "a guess, made by putting other elements into a structure that a learned potential had relaxed, and scaling its cell"}, "ground_state": {"method": "r²SCAN", "program": "dft", "energy_above_hull_meV_per_atom": 186, "magnetic_order": "antiferromagnetic"}, "notes_on_the_results": {"notes": ["The free electrons' plasma energy is 3.46 eV (2.8 along a, 3.6 along b and 3.9 along c). The plasmon is given for light polarised along c, where the crystal conducts best. That polarisation's ε₁ first rises through zero at 0.84 eV, but with an ε₂ of 38 that is too damped to count as a plasmon. The lowest zero that is sharp, or has little loss, is the plasmon at 10.32 eV.", "For light polarised along c, the ε₂ of the transitions between bands is already over 1 at 0.3 eV, the lowest energy that is looked at, so no onset is given. A clear window, in which it stays under 1 just above the plasmon, is looked for only where the plasmon lies under 5 eV.", "At 633 nm, depending on the polarisation, it reflects 64% along a, 61% along b and 63% along c, a contrast of 3 points.", "The absorption of a small sphere of it in water has no strong, clear peak between 0.5 and 5 eV, but rises to 44 μm² per μm³ by 5 eV. The sphere's plasmon needs ε₁ near −3.5 and a small ε₂.", "From 2.47 eV to 3.42 eV, ε₁ is negative for one polarisation and positive for another, and that is the widest of several such stretches. But to count as hyperbolic it has to be larger in size than ε₂ in both, and no such range is 0.05 eV wide. Within that stretch it comes nearest at 2.76 eV, where ε is −3.4 + 21i along a, 2.5 + 20i along b and −1.6 + 20i along c."]}, "run_times": {"this_property": ["r²SCAN single point with independent-particle optics (6 atoms, 10×10×10 k-mesh, 100 bands, k·p interpolation between the k-points, spin-polarised): 76 s on 16 vCPUs (AMD EPYC)."]}}